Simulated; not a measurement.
{"material": "PtSe₂ on arsenene", "family": "stacked monolayers of unlike semiconductors", "design": {"first": "arsenene", "second": "PtSe2"}, "what": "The band offsets of one monolayer on another. The barrier for an electron is the second sheet's conduction edge less the first's, and for a hole the first's valence edge less the second's. Where a sheet's two faces are of different elements, the one named last faces the other sheet. A polar sheet's free structure may be given either way up. No sheet's stability was tested. Structures are Cartesian, in Å.", "method": "Each free sheet is relaxed in r²SCAN+rVV10 within its structure type, after a rough relaxation in PBEsol. Its band edges against the vacuum are HSE06's, with r²SCAN's shift by spin–orbit coupling. A slightly strained common cell, relaxed in r²SCAN+rVV10, adds the dipole that joining makes. It stands for a twisted or incommensurate stack, on which the spacing and binding depend. The sheets' mixing of states and screening of each other are left out, as are excitons, and an alloy is one ordered cell. All is in VASP, without spin polarisation.", "check_against_measurements": {"summary": "No barrier for electrons was scored against a measurement in this family. Five between dichalcogenides of Mo, W or Pt were missed by 0.07 eV on average (Baranowski 2017, Li 2021, Catanzaro 2023, Zhao 2024, Zhang 2025). The one that was found for another sheet, from MoS₂ into BN, is converted from two measurements for holes that disagree (Xing 2020, Huberich 2026), and the calculation is 1.3 eV under their mean. The barrier for holes failed its check, mostly through doubtful measurements that it missed by up to 2.8 eV, as from WSe₂ into SnS₂ (Zribi 2019). It was 0.4 to 0.5 eV too small into BN from three dichalcogenides (Ulstrup 2019, Sushko 2020, Magorrian 2022), and 0.4 too large from MoSe₂ into PbI₂ (Xiao 2020). From WS₂ into GaS it is 0.97 eV, against 0.58 for stoichiometric GaS and 0.92 for a sulphur-poor film (Lu 2021). The least change below is a guess from those misses. No binding energy was checked.", "properties": {"barrier for electrons": {"bar": "unchecked", "least_change_taken_as_resolved": "0.6 eV"}}, "failed": {"barrier for holes": "an error in a change of 1.12 eV, against a bar of 0.35 and 1.07 for predicting no change, mostly through three doubtful measurements among nine"}}, "caution": "Some of these results are doubtful; see the notes after them.", "first": {"name": "arsenene", "formula": "As", "structure_type": "a buckled honeycomb", "edges_against_the_facing_vacuum_eV": {"r2SCAN": {"valence": -5.662, "conduction": -3.724}, "HSE06": {"valence": -5.839, "conduction": -3.596}, "HSE06_with_spin_orbit_shift": {"valence": -5.713, "conduction": -3.596}}, "edges_in_this_cell's_zone": ["Γ", "0.68 Å⁻¹ from Γ"], "gap_eV": 2.117, "least_direct_gap_eV": 2.726, "vacuum_rise_from_far_to_facing_side_eV": 0.0, "before_relaxing": {"symbols": ["As", "As"], "cell": [[3.5224, 0.0, 0.0], [-1.7612, 3.050488, 0.0], [0.0, 0.0, 15.236379]], "positions": [[0.0, 0.0, 7.0], [0.0, 2.033659, 8.236379]]}, "relaxed": {"symbols": ["As", "As"], "cell": [[3.564019, 0.0, 0.0], [-1.78201, 3.086531, 0.0], [0.0, 0.0, 15.377451]], "positions": [[0.0, 0.0, 7.0], [0.0, 2.057687, 8.377451]]}}, "second": {"name": "PtSe2", "formula": "PtSe2", "structure_type": "octahedra, like CdI₂", "edges_against_the_facing_vacuum_eV": {"r2SCAN": {"valence": -5.928, "conduction": -4.34}, "HSE06": {"valence": -6.099, "conduction": -4.167}, "HSE06_with_spin_orbit_shift": {"valence": -5.895, "conduction": -4.154}}, "edges_in_this_cell's_zone": ["Γ", "0.49 Å⁻¹ from Γ"], "gap_eV": 1.741, "least_direct_gap_eV": 2.075, "vacuum_rise_from_far_to_facing_side_eV": 0.0, "before_relaxing": {"symbols": ["Se", "Pt", "Se"], "cell": [[3.6608, 0.0, 0.0], [-1.8304, 3.170346, 0.0], [0.0, 0.0, 16.888908]], "positions": [[-0.0, 2.113564, 7.0], [0.0, 0.0, 8.444454], [1.8304, 1.056782, 9.888908]]}, "relaxed": {"symbols": ["Se", "Pt", "Se"], "cell": [[3.688999, 0.0, 0.0], [-1.844499, 3.194767, 0.0], [0.0, 0.0, 16.65252]], "positions": [[-0.0, 2.129845, 7.0], [-0.0, 0.0, 8.32626], [1.844499, 1.064922, 9.65252]]}}, "alignment": "type II, with electrons in PtSe₂ and holes in arsenene, 1.70 eV apart", "barriers_from_first_into_second_eV": {"electron": -0.419, "hole": 0.043}, "stack": {"principal_strains": [[-0.0028, -0.0028], [0.0028, 0.0028]], "spacing_A": 3.532, "rigid_binding_meV_per_A2": 13.58, "rise_of_second_sheet_by_the_dipole_eV": 0.139, "before_relaxing": {"symbols": ["As", "As", "As", "As", "As", "As", "As", "As", "As", "As", "As", "As", "As", "As", "As", "As", "As", "As", "As", "As", "As", "As", "As", "As", "As", "As", "Se", "Pt", "Se", "Se", "Pt", "Se", "Se", "Pt", "Se", "Se", "Pt", "Se", "Se", "Pt", "Se", "Se", "Pt", "Se", "Se", "Pt", "Se", "Se", "Pt", "Se", "Se", "Pt", "Se", "Se", "Pt", "Se", "Se", "Pt", "Se", "Se", "Pt", "Se"], "cell": [[12.814711, 0.0, 0.0], [-6.407355, 11.097864, 0.0], [0.0, 0.0, 21.359971]], "positions": [[-2.95724, 10.244182, 7.0], [-1.47862, 8.821379, 8.377451], [0.492874, 9.3905, 7.0], [1.971494, 7.967697, 8.377451], [3.942988, 8.536818, 7.0], [5.421608, 7.114015, 8.377451], [7.393103, 7.683136, 7.0], [8.871723, 6.260333, 8.377451], [-1.971494, 6.829455, 7.0], [-0.492874, 5.406651, 8.377451], [1.478621, 5.975773, 7.0], [2.957241, 4.55297, 8.377451], [4.928735, 5.122091, 7.0], [6.407355, 3.699288, 8.377451], [8.37885, 4.268409, 7.0], [9.85747, 2.845606, 8.377451], [-0.985747, 3.414727, 7.0], [0.492873, 1.991924, 8.377451], [2.464368, 2.561045, 7.0], [3.942988, 1.138242, 8.377451], [5.914482, 1.707364, 7.0], [7.393102, 0.284561, 8.377451], [9.364596, 0.853682, 7.0], [4.435862, 10.528742, 8.377451], [0.0, 0.0, 7.0], [-4.928735, 9.675061, 8.377451], [8.853141, 0.17, 14.359971], [9.921033, 2.019644, 13.033711], [7.785249, 2.019644, 11.707451], [5.649463, 5.718931, 14.359971], [6.717356, 7.568576, 13.033711], [4.581571, 7.568576, 11.707451], [5.649463, 2.019643, 14.359971], [6.717356, 3.869288, 13.033711], [4.581571, 3.869288, 11.707451], [-0.757892, 9.418219, 14.359971], [6.717355, 0.17, 13.033711], [4.581571, 0.17, 11.707451], [2.445786, 7.568575, 14.359971], [3.513678, 9.41822, 13.033711], [1.377894, 9.41822, 11.707451], [2.445785, 3.869287, 14.359971], [3.513678, 5.718932, 13.033711], [1.377894, 5.718932, 11.707451], [2.445785, 0.17, 14.359971], [3.513678, 2.019644, 13.033711], [1.377893, 2.019644, 11.707451], [-0.757892, 5.718931, 14.359971], [0.31, 7.568576, 13.033711], [-1.825784, 7.568576, 11.707451], [-0.757892, 2.019643, 14.359971], [0.31, 3.869288, 13.033711], [-1.825784, 3.869288, 11.707451], [5.649464, 9.418219, 14.359971], [0.31, 0.17, 13.033711], [10.988926, 0.17, 11.707451], [-3.96157, 7.568575, 14.359971], [-2.893677, 9.41822, 13.033711], [-5.029462, 9.41822, 11.707451], [8.853141, 3.869287, 14.359971], [-2.893677, 5.718932, 13.033711], [7.785249, 5.718932, 11.707451]]}, "relaxed": {"symbols": ["As", "As", "As", "As", "As", "As", "As", "As", "As", "As", "As", "As", "As", "As", "As", "As", "As", "As", "As", "As", "As", "As", "As", "As", "As", "As", "Se", "Pt", "Se", "Se", "Pt", "Se", "Se", "Pt", "Se", "Se", "Pt", "Se", "Se", "Pt", "Se", "Se", "Pt", "Se", "Se", "Pt", "Se", "Se", "Pt", "Se", "Se", "Pt", "Se", "Se", "Pt", "Se", "Se", "Pt", "Se", "Se", "Pt", "Se"], "cell": [[12.814711, 0.0, 0.0], [-6.407355, 11.097864, 0.0], [0.0, 0.0, 21.58721]], "positions": [[-2.942691, 10.256611, 7.010943], [-1.476427, 8.832778, 8.407939], [0.501258, 9.389404, 7.033298], [1.976626, 7.958856, 8.414984], [3.940845, 8.516566, 7.015267], [5.437055, 7.108639, 8.396779], [7.404473, 7.675704, 7.007845], [8.886266, 6.270506, 8.407794], [-1.960055, 6.836347, 7.027658], [-0.494039, 5.409283, 8.418426], [1.476002, 5.971792, 7.032819], [2.952107, 4.55365, 8.418766], [4.927957, 5.111429, 7.032855], [6.411413, 3.702695, 8.42298], [8.381638, 4.269062, 7.038442], [9.854948, 2.837863, 8.41702], [-0.99997, 3.425391, 7.025606], [0.475479, 1.991544, 8.39249], [2.455139, 2.571926, 7.022979], [3.929905, 1.150305, 8.405955], [5.916873, 1.711119, 7.041307], [7.391866, 0.279233, 8.422302], [9.355852, 0.850201, 7.02956], [4.43586, 10.510094, 8.388169], [-0.009782, 0.003813, 7.0], [-4.925826, 9.682332, 8.371101], [8.851689, 0.177504, 14.583515], [9.920146, 2.026795, 13.260924], [7.785421, 2.023292, 11.933824], [5.642113, 5.712171, 14.583908], [6.711985, 7.565057, 13.265499], [4.572554, 7.57455, 11.944067], [5.654596, 2.017068, 14.58721], [6.715249, 3.867171, 13.260662], [4.584147, 3.866896, 11.932549], [-0.75178, 9.4161, 14.579167], [6.718859, 0.170345, 13.257608], [4.58756, 0.161777, 11.939132], [2.443274, 7.569248, 14.576213], [3.511319, 9.423537, 13.260538], [1.376754, 9.424683, 11.930908], [2.448985, 3.867052, 14.57917], [3.509601, 5.717598, 13.254493], [1.379314, 5.720208, 11.925761], [2.451745, 0.167977, 14.583882], [3.519942, 2.016448, 13.261105], [1.391579, 2.019219, 11.94515], [-0.760092, 5.719761, 14.573656], [0.31032, 7.567729, 13.249194], [-1.829762, 7.55799, 11.933725], [-0.757484, 2.02716, 14.581646], [0.313536, 3.871786, 13.253955], [-1.823067, 3.871987, 11.93212], [5.64608, 9.419239, 14.584645], [0.311086, 0.172535, 13.265964], [10.989839, 0.18344, 11.947441], [-3.963493, 7.562469, 14.582888], [-2.890741, 9.412736, 13.261519], [-5.03225, 9.412113, 11.956693], [8.848646, 3.871123, 14.585831], [-2.898234, 5.716464, 13.255474], [7.773764, 5.713229, 11.938566]]}}, "notes_on_the_results": {"warnings": ["One barrier is too near zero for this method to settle the type of alignment."]}, "run_times": ["r²SCAN+rVV10 relaxation of a free sheet in VASP, on 9×9 k-points, 2 runs (2 to 3 atoms): 162 to 258 s each on 16 vCPUs (AMD EPYC, Intel Xeon).", "r²SCAN and HSE06 bands of a free sheet in VASP, on 18×18 k-points (2 atoms): 73 s on 16 vCPUs (AMD EPYC).", "r²SCAN bands of a free sheet with spin–orbit coupling in VASP, on 36×36 k-points (2 atoms): 79 s on 16 vCPUs (AMD EPYC).", "r²SCAN and HSE06 bands of a free sheet in VASP, on 12×12 k-points (3 atoms): 101 s on 16 vCPUs (AMD EPYC).", "r²SCAN bands of a free sheet with spin–orbit coupling in VASP, on 24×24 k-points (3 atoms): 111 s on 16 vCPUs (AMD EPYC).", "r²SCAN+rVV10 search for the stack's spacing in VASP, on 2×2 k-points (62 atoms): 2,222 s on 60 vCPUs (AMD EPYC).", "r²SCAN+rVV10 relaxation of the stack in VASP, on 2×2 k-points (62 atoms): 2,242 s on 60 vCPUs (AMD EPYC).", "r²SCAN+rVV10 energy and dipole of the stack in VASP, on 2×2 k-points (62 atoms): 370 s on 60 vCPUs (AMD EPYC).", "r²SCAN+rVV10 energy and dipole of the stack's lower sheet in VASP, on 2×2 k-points (26 atoms): 300 s on 60 vCPUs (AMD EPYC).", "r²SCAN+rVV10 energy and dipole of the stack's upper sheet in VASP, on 2×2 k-points (36 atoms): 512 s on 60 vCPUs (AMD EPYC)."]}